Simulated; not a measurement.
{"formula": "Tl2NbBr4F2", "space_group": "I4/mmm", "property": "band gap", "method": {"name": "HSE06, without phonons or spin–orbit coupling", "program": "dft", "known_error": "In our one test on a magnet of a 4d or 5d metal HSE06's gap was about 2 eV wider than the measured one, and in 44 magnetic insulators of 3d metals it missed by 0.7 eV on average."}, "notes": ["Whether the gap is direct is judged in the zone of the magnetic cell, which is twice as large as the crystal's primitive cell and folds its bands.", "Spin–orbit coupling, which is left out, may narrow this gap.", "In our tests on 202 insulators with thallium, it took 0.15 eV off the gap in the median, and up to 1.0.", "An atomic sphere holds only a third to three quarters of a 4d or 5d ion's spin.", "The remaining notes are on the crystal's structure and ground state.", "r²SCAN+rVV10 can choose the wrong magnetic order, or give one to a crystal that really has none."], "structure": {"cell": {"a": 7.561, "c": 8.427}, "sites": [["Tl", "4d", 0, 0.5, 0.25], ["Nb", "2a", 0, 0, 0], ["Br", "8h", 0.2455, 0.2455, 0], ["F", "4e", 0, 0, 0.224]], "relaxed_in": "r²SCAN+rVV10", "starting_structure": "a calculated one, made by putting other elements into a structure from the Materials Project or the Crystallography Open Database and relaxing it with the learned potential PET-OMat"}, "values": {"band_gap_eV": 2.36, "gap_type": "direct", "least_direct_gap_eV": 2.36, "band_gap_with_spin_orbit_eV": null, "sizes_of_the_largest_moments_within_atomic_spheres_μB": {"Nb": 0.41}}, "ground_state": {"method": "r²SCAN+rVV10", "program": "dft", "energy_above_hull_meV_per_atom": 0, "band_gap_eV": 1.31, "band_gap_with_spin_orbit_eV": 1.3, "magnetic_order": "antiferromagnetic"}, "notes_on_the_results": {"notes": ["HSE06 with spin–orbit coupling isn't set up here for magnets. The change that the coupling makes in r²SCAN+rVV10 would leave a gap of 2.34 eV, but what it does to this partly filled shell there needn't hold in HSE06.", "The remaining notes are on the crystal's structure and ground state.", "The crystal's relaxation began in space group C2/m with 9 atoms in the primitive cell, and ended within 0.03 Å of the higher symmetry of space group I4/mmm."]}, "run_times": {"this_property": ["HSE06 single point with band energies (18 atoms, 20 k-points, bands at 6 k-points, spin-polarised): 73 s on 16 vCPUs (Intel Xeon)."]}}